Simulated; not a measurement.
{"subject": "A step of wet etching: the Si–O bond of Si(OSiH₃)₂(OCH₃)–OSiH₃, attacked in water by H₃PO₄, with 3 further water molecules", "context": "The cluster is a free molecule that stands for one site of SiO₂, with no lattice to hold it. The etchant is met in hot phosphoric acid. Clusters and etchants are crossed systematically, so this needn't be a workable etch, and one step's rate isn't a film's etch rate.", "cluster_smiles": "CO[Si:1](O[SiH3])(O[SiH3])[O:2][SiH3]", "etchant_smiles": "[OH:3]P(O)(O)=O", "numbered_atoms": "1 is the centre, 2 leaves it, and 3 or an atom like it attacks. Protons on N, O, S and halogens are free to move, so the names are of the starting forms.", "total_charge": 0, "method": {"search": "A learned potential (OrbMol-v2), with a correction for the solvent that we fitted to DFT, searched at random for the complexes, intermediates and saddles, with protons passing directly or by way of the other molecules. It kept only paths on which the named etchant breaks the named bond, though a water may bind the centre too, and which leave the cluster's other bonds whole. So an attack by another of the molecules, on another bond or on a capping group may be faster. Most of that search ran on a quicker network that we taught to copy the potential, which then refined the lowest. All structures are closed shells, so no path by way of radicals, or of the solid's own electrons and holes, was searched.", "structures_and_vibrations": "B3LYP-D4 in PySCF, in a C-PCM continuum of water with SMD's radii (but at least 2 Å for metals), then converged the lowest candidates, followed each saddle downhill to both its ends by relaxations in short steps, and gave the vibrations, by differences of its forces. Its basis is def2-SVP on H to F, and def2-TZVP on heavier atoms without the main groups' f functions, with diffuse functions on N, chalcogens and halogens. Every structure, vibration and energy here is from DFT or beyond. ", "energies": "Final energies are single points by PySCF, in the def2-TZVPD basis with density fitting, in SMD's continuum of water at 25 °C, with SMD18's radii for Br and I and at least 2 Å for each metal. Elements past Kr have def2's scalar-relativistic core potentials, and there is no other relativity, no spin–orbit coupling and no counterpoise correction. The second continuum is C-PCM, with 1.2 times the van der Waals radii (1.32 Å for H, and at least 2.4 Å for metals) and no surface tensions. The values in a vacuum are on the same structures. There most ions with two or more negative charges don't bind their last electrons, which only the basis holds in. CCSD(T) is a composite estimate of its basis limit in a vacuum, with ωB97M-V's solvation energy added: Hartree–Fock in quadruple zeta, MP2's correlation extrapolated from triple and quadruple zeta (both by PySCF), and Psi4's DLPNO-CCSD(T) less its local MP2 in triple zeta, with its normal cut-offs, but for a tight one on pairs and looser ones on triples. The bases are jun-cc-pV(n+d)Z for H, B to F and Al to Cl, cc-pwCVnZ for the d block, and aug-cc-pwCVnZ less its highest diffuse shell for the heavier p block, with core potentials from Cu on. The d block's outer cores and the heavier p block's d shells are correlated, and other cores are frozen. On 14 small reactions of ours, the local approximation was 0.014 eV (0.6% of their mean size) from canonical CCSD(T) on average, and at most 0.04 eV (3%), and bound every complex a little too weakly. ωB97M-V was repeated in def2-QZVPPD, as a check of the basis. Psi4 repeated ωB97M-V as a second code, with PCMSolver's IEF-PCM on the same spheres, in the median of five tilings. It began from PySCF's orbitals in a small basis, and took from PySCF SMD's surface tensions and any core potentials' integrals.", "charges_and_bond_orders": "Charges, Wiberg's bond orders (both in intrinsic atomic orbitals) and frontier levels are ωB97M-V's in SMD. Atoms are numbered by their lines in that point's own structure, and angles are in degrees.", "free_energies": "A free energy adds to each method's energy the zero-point and thermal terms of a rigid rotor and harmonic oscillator, with Grimme's free-rotor entropy for soft modes, at 1 mol/L. Each state is the lowest arrangement that was found for it, with no symmetry number or entropy of conformers, so values are for one bond. Changes of conformer and of hydrogen bonds, the moves of protons away from an intermediate's centre or within the reactants' and products' complexes, and a metal's uptake of water are all taken to be fast.", "barriers_and_rates": "The barrier is the largest rise in free energy along the path, from the separate reactants, their complex, or any intermediate that is reached before that rise's top. B3LYP-D4, with estimated thermal terms, judges which minima off the path are so reached. But where such a minimum seemed deep enough to raise the barrier, and its way in lay within about 30 kJ/mol of that top, ωB97M-V at 25 °C settles it for all methods. Every method's barrier is along the path that is lowest by ωB97M-V, which needn't be its own lowest. Rates are Eyring's, with no tunnelling or recrossing. The continuum is that of pure water at 25 °C at every temperature, which is a rough stand-in for a hot or concentrated bath, and its own entropy is counted in the energy. Bringing molecules together costs a gas's entropy here, so a barrier from the separate reactants probably grows too fast with temperature, by roughly 15 kJ/mol in 100 K, and these rates give no reliable activation energy."}, "known_errors": "These calculations missed their check against measurements, in every method. On 31 measured rates of molecules in water, ωB97M-V's barriers are 13 kJ/mol (17%) off on average, which is over a hundredfold in rate. It orders 49 of 53 clearly different pairs of molecules' rates rightly, but its differences are about as far off as the measured ones are large. Against 19 etch rates of Si, Ge and their compounds, each taken as one site's barrier, it's 27 kJ/mol (30%) off, and orders only 16 of 21 clear pairs rightly, so it doesn't predict selectivities. Its 22 activation energies are 30 kJ/mol (51%) too low on average. No molecule tested an oxidation, fluoride's attack on Si, or any bond of Si or Ge but Si–O, and nothing tested HfO₂, ZrO₂, a low-k film or any III–V compound but AlN. For Si–O bonds, ωB97M-V's barriers are 13 kJ/mol (19%) too high on average for four methylsiloxanes with H₃O⁺ and OH⁻, but 30 (30%) too low against six etch rates of silica. In our own tests, three new searches in place of the one, with an earlier and less thorough way of following them up, moved 102 barriers by 4 kJ/mol (6%) on average, 13 of them by over 10, and by at most 26. Converging and vibrating the structures again in a triple-zeta basis on every atom moved 21 smaller cases' barriers by 1.2 kJ/mol (1.4%) on average, and by at most 4. The forces leave out the grid's response. Adding it, on a finer grid, moved 34 structures' free energies by 0.3 kJ/mol on average (0.4% of a typical barrier), and by at most 3.", "separate_reactants": {"about": "The zero of every level is the cluster alone at 1 mol/L, and the etchant together with its waters at 1 mol/L, each in the continuum.", "cluster": {"centre": "Si3", "centre's_charge": 1.95, "centre's_neighbours": [{"atoms": "Si3–O8", "group": "O(Si), which leaves", "length_ang": 1.622, "bond_order": 0.72, "charge": -1.02, "hydrogen_bonds_accepted": 0}, {"atoms": "Si3–O2", "group": "O(C)", "length_ang": 1.626, "bond_order": 0.74, "charge": -0.76, "hydrogen_bonds_accepted": 0, "angle_from_the_leaving_atom": 110}, {"atoms": "Si3–O4", "group": "O(Si)", "length_ang": 1.621, "bond_order": 0.73, "charge": -1.01, "hydrogen_bonds_accepted": 0, "angle_from_the_leaving_atom": 109}, {"atoms": "Si3–O6", "group": "O(Si)", "length_ang": 1.615, "bond_order": 0.74, "charge": -1.01, "hydrogen_bonds_accepted": 0, "angle_from_the_leaving_atom": 111}], "highest_filled_eV": -10.822, "lowest_empty_eV": 0.774}, "etchant_with_its_waters": {"molecules": "H₃PO₄ + 3 H₂O", "highest_filled_eV": -11.023, "imaginary_modes_counted_as_real_per_cm": ["14i"]}}, "mechanism": "associative: the centre takes a new group, and the bond breaks afterwards", "lowest_path_found": [{"point": "the reactants' complex", "molecules": "Si₄CH₁₂O₄ + H₃PO₄ + 3 H₂O", "free_energy_at_25_C_kJ_per_mol": {"ωB97M-V": 23.4, "PBE0-D3(BJ)": 20.9, "r²SCAN-D4": 20.7, "LC-ωPBE-D3(BJ)": 22.1, "ωB97M-V in C-PCM": 26.6}, "energy_without_thermal_terms_by_ωB97M-V_kJ_per_mol": -46.8, "centre": "Si3", "centre's_charge": 1.94, "centre's_neighbours": [{"atoms": "Si3–O8", "group": "O(Si), which leaves", "length_ang": 1.634, "bond_order": 0.71, "charge": -1.0, "hydrogen_bonds_accepted": 1}, {"atoms": "Si3–O2", "group": "O(C)", "length_ang": 1.639, "bond_order": 0.7, "charge": -0.73, "hydrogen_bonds_accepted": 1, "angle_from_the_leaving_atom": 109}, {"atoms": "Si3–O4", "group": "O(Si)", "length_ang": 1.615, "bond_order": 0.75, "charge": -1.01, "hydrogen_bonds_accepted": 0, "angle_from_the_leaving_atom": 109}, {"atoms": "Si3–O6", "group": "O(Si)", "length_ang": 1.602, "bond_order": 0.77, "charge": -1.0, "hydrogen_bonds_accepted": 0, "angle_from_the_leaving_atom": 112}]}, {"point": "saddle 1", "what": "Between the two ends of its descents, Si3–O12 forms.", "unstable_mode_per_cm": "95i", "that_mode_mostly_changes": ["Si3–O12"], "free_energy_at_25_C_kJ_per_mol": {"ωB97M-V": 57.4, "PBE0-D3(BJ)": 59.6, "r²SCAN-D4": 53.6, "LC-ωPBE-D3(BJ)": 58.9, "ωB97M-V in C-PCM": 55.3}, "energy_without_thermal_terms_by_ωB97M-V_kJ_per_mol": -23.2, "centre": "Si3", "centre's_charge": 1.88, "centre's_neighbours": [{"atoms": "Si3–O8", "group": "O(Si), which leaves", "length_ang": 1.655, "bond_order": 0.69, "charge": -0.99, "hydrogen_bonds_accepted": 1}, {"atoms": "Si3–O2", "group": "O(C)", "length_ang": 1.671, "bond_order": 0.67, "charge": -0.71, "hydrogen_bonds_accepted": 2, "angle_from_the_leaving_atom": 117}, {"atoms": "Si3–O4", "group": "O(Si)", "length_ang": 1.676, "bond_order": 0.63, "charge": -1.02, "hydrogen_bonds_accepted": 0, "angle_from_the_leaving_atom": 97}, {"atoms": "Si3–O6", "group": "O(Si)", "length_ang": 1.631, "bond_order": 0.73, "charge": -1.0, "hydrogen_bonds_accepted": 0, "angle_from_the_leaving_atom": 120}, {"atoms": "Si3–O12", "group": "O(P)", "length_ang": 2.193, "bond_order": 0.25, "charge": -0.98, "hydrogen_bonds_accepted": 0, "angle_from_the_leaving_atom": 83}]}, {"point": "intermediate 1", "what": "an adduct", "molecules": "Si₄CH₁₅PO₈ + 3 H₂O", "free_energy_at_25_C_kJ_per_mol": {"ωB97M-V": 53.2, "PBE0-D3(BJ)": 51.3, "r²SCAN-D4": 45.7, "LC-ωPBE-D3(BJ)": 50.3, "ωB97M-V in C-PCM": 50.3}, "energy_without_thermal_terms_by_ωB97M-V_kJ_per_mol": -26.8, "centre": "Si3", "centre's_charge": 1.85, "centre's_neighbours": [{"atoms": "Si3–O8", "group": "O(Si), which leaves", "length_ang": 1.675, "bond_order": 0.67, "charge": -0.99, "hydrogen_bonds_accepted": 1}, {"atoms": "Si3–O2", "group": "O(C)", "length_ang": 1.694, "bond_order": 0.64, "charge": -0.7, "hydrogen_bonds_accepted": 2, "angle_from_the_leaving_atom": 118}, {"atoms": "Si3–O4", "group": "O(Si)", "length_ang": 1.71, "bond_order": 0.59, "charge": -1.02, "hydrogen_bonds_accepted": 0, "angle_from_the_leaving_atom": 93}, {"atoms": "Si3–O6", "group": "O(Si)", "length_ang": 1.654, "bond_order": 0.7, "charge": -1.0, "hydrogen_bonds_accepted": 0, "angle_from_the_leaving_atom": 121}, {"atoms": "Si3–O14", "group": "O(P)", "length_ang": 1.91, "bond_order": 0.41, "charge": -0.96, "hydrogen_bonds_accepted": 0, "angle_from_the_leaving_atom": 87}]}, {"point": "saddle 2", "what": "Between the two ends of its descents, H33 moves from O15 to O4.", "unstable_mode_per_cm": "449i", "that_mode_mostly_changes": ["O4–H33", "O15–H33"], "free_energy_at_25_C_kJ_per_mol": {"ωB97M-V": 71.8, "PBE0-D3(BJ)": 73.4, "r²SCAN-D4": 66.5, "LC-ωPBE-D3(BJ)": 67.3, "ωB97M-V in C-PCM": 76.2}, "energy_without_thermal_terms_by_ωB97M-V_kJ_per_mol": 6.2, "centre": "Si3", "centre's_charge": 1.84, "centre's_neighbours": [{"atoms": "Si3–O8", "group": "O(Si), which leaves", "length_ang": 1.657, "bond_order": 0.67, "charge": -1.01, "hydrogen_bonds_accepted": 0}, {"atoms": "Si3–O2", "group": "O(C)", "length_ang": 1.654, "bond_order": 0.73, "charge": -0.75, "hydrogen_bonds_accepted": 0, "angle_from_the_leaving_atom": 123}, {"atoms": "Si3–O4", "group": "O(Si)", "length_ang": 1.841, "bond_order": 0.44, "charge": -0.92, "hydrogen_bonds_accepted": 1, "angle_from_the_leaving_atom": 89}, {"atoms": "Si3–O6", "group": "O(Si)", "length_ang": 1.652, "bond_order": 0.68, "charge": -1.0, "hydrogen_bonds_accepted": 0, "angle_from_the_leaving_atom": 117}, {"atoms": "Si3–O14", "group": "O(P)", "length_ang": 1.807, "bond_order": 0.48, "charge": -0.97, "hydrogen_bonds_accepted": 0, "angle_from_the_leaving_atom": 90}], "other_changing_bonds": [{"atoms": "O4–H33", "length_ang": 1.261, "bond_order": 0.36}, {"atoms": "O15–H33", "length_ang": 1.163, "bond_order": 0.46}], "other_imaginary_modes_counted_as_real_per_cm": ["22i"]}, {"point": "intermediate 2", "what": "an adduct", "molecules": "Si₄CH₁₅PO₈ + 3 H₂O", "free_energy_at_25_C_kJ_per_mol": {"ωB97M-V": 67.4, "PBE0-D3(BJ)": 70.0, "r²SCAN-D4": 68.8, "LC-ωPBE-D3(BJ)": 65.5, "ωB97M-V in C-PCM": 66.2}, "energy_without_thermal_terms_by_ωB97M-V_kJ_per_mol": -4.6, "note": "It's the same molecule as intermediate 3, but for its conformer and any protons away from the centre, with a like group named as the one that leaves. So no saddle need be crossed between them.", "centre": "Si3", "centre's_charge": 1.87, "centre's_neighbours": [{"atoms": "Si3–O8", "group": "O(Si), which leaves", "length_ang": 1.658, "bond_order": 0.68, "charge": -1.0, "hydrogen_bonds_accepted": 1}, {"atoms": "Si3–O2", "group": "O(C)", "length_ang": 1.644, "bond_order": 0.71, "charge": -0.73, "hydrogen_bonds_accepted": 0, "angle_from_the_leaving_atom": 120}, {"atoms": "Si3–O4", "group": "OH(Si)", "length_ang": 1.953, "bond_order": 0.35, "charge": -0.83, "hydrogen_bonds_accepted": 0, "angle_from_the_leaving_atom": 89}, {"atoms": "Si3–O6", "group": "O(Si)", "length_ang": 1.642, "bond_order": 0.71, "charge": -1.01, "hydrogen_bonds_accepted": 0, "angle_from_the_leaving_atom": 116}, {"atoms": "Si3–O14", "group": "O(P)", "length_ang": 1.756, "bond_order": 0.53, "charge": -0.97, "hydrogen_bonds_accepted": 0, "angle_from_the_leaving_atom": 94}]}, {"point": "intermediate 3", "what": "an adduct", "molecules": "Si₄CH₁₅PO₈ + 3 H₂O", "free_energy_at_25_C_kJ_per_mol": {"ωB97M-V": 71.2, "PBE0-D3(BJ)": 74.7, "r²SCAN-D4": 72.6, "LC-ωPBE-D3(BJ)": 69.8, "ωB97M-V in C-PCM": 76.4}, "energy_without_thermal_terms_by_ωB97M-V_kJ_per_mol": -8.5, "note": "It's the same molecule as intermediate 2, but for its conformer and any protons away from the centre, with a like group named as the one that leaves. So no saddle need be crossed between them.", "centre": "Si3", "centre's_charge": 1.87, "centre's_neighbours": [{"atoms": "Si3–O8", "group": "OH(Si), which leaves", "length_ang": 1.994, "bond_order": 0.33, "charge": -0.83, "hydrogen_bonds_accepted": 0}, {"atoms": "Si3–O2", "group": "O(C)", "length_ang": 1.65, "bond_order": 0.71, "charge": -0.72, "hydrogen_bonds_accepted": 1, "angle_from_the_leaving_atom": 90}, {"atoms": "Si3–O4", "group": "O(Si)", "length_ang": 1.646, "bond_order": 0.69, "charge": -1.0, "hydrogen_bonds_accepted": 0, "angle_from_the_leaving_atom": 82}, {"atoms": "Si3–O6", "group": "O(Si)", "length_ang": 1.635, "bond_order": 0.71, "charge": -1.01, "hydrogen_bonds_accepted": 0, "angle_from_the_leaving_atom": 87}, {"atoms": "Si3–O14", "group": "O(P)", "length_ang": 1.747, "bond_order": 0.54, "charge": -0.97, "hydrogen_bonds_accepted": 0, "angle_from_the_leaving_atom": 176}]}, {"point": "saddle 3", "what": "Between the two ends of its descents, Si3–O8 breaks.", "unstable_mode_per_cm": "65i", "that_mode_mostly_changes": ["Si3–O8"], "free_energy_at_25_C_kJ_per_mol": {"ωB97M-V": 70.1, "PBE0-D3(BJ)": 75.5, "r²SCAN-D4": 73.0, "LC-ωPBE-D3(BJ)": 71.1, "ωB97M-V in C-PCM": 71.9}, "energy_without_thermal_terms_by_ωB97M-V_kJ_per_mol": -7.1, "note": "By ωB97M-V, with the thermal terms, it lies under a neighbouring minimum, and so is no barrier from that side.", "centre": "Si3", "centre's_charge": 1.89, "centre's_neighbours": [{"atoms": "Si3–O8", "group": "OH(Si), which leaves", "length_ang": 2.16, "bond_order": 0.25, "charge": -0.85, "hydrogen_bonds_accepted": 0}, {"atoms": "Si3–O2", "group": "O(C)", "length_ang": 1.641, "bond_order": 0.72, "charge": -0.72, "hydrogen_bonds_accepted": 1, "angle_from_the_leaving_atom": 87}, {"atoms": "Si3–O4", "group": "O(Si)", "length_ang": 1.634, "bond_order": 0.7, "charge": -1.0, "hydrogen_bonds_accepted": 0, "angle_from_the_leaving_atom": 80}, {"atoms": "Si3–O6", "group": "O(Si)", "length_ang": 1.626, "bond_order": 0.73, "charge": -1.01, "hydrogen_bonds_accepted": 0, "angle_from_the_leaving_atom": 84}, {"atoms": "Si3–O14", "group": "O(P)", "length_ang": 1.72, "bond_order": 0.57, "charge": -0.97, "hydrogen_bonds_accepted": 0, "angle_from_the_leaving_atom": 177}]}, {"point": "the products' complex", "molecules": "Si₃CH₁₁PO₇ + SiH₄O + 3 H₂O", "free_energy_at_25_C_kJ_per_mol": {"ωB97M-V": 29.2, "PBE0-D3(BJ)": 22.6, "r²SCAN-D4": 23.3, "LC-ωPBE-D3(BJ)": 25.4, "ωB97M-V in C-PCM": 25.5}, "energy_without_thermal_terms_by_ωB97M-V_kJ_per_mol": -42.1, "centre": "Si3", "centre's_charge": 1.95, "centre's_neighbours": [{"atoms": "Si3–O8", "group": "OH(Si), which leaves", "length_ang": 3.558, "bond_order": 0, "charge": -0.92, "hydrogen_bonds_accepted": 0}, {"atoms": "Si3–O2", "group": "O(C)", "length_ang": 1.631, "bond_order": 0.72, "charge": -0.73, "hydrogen_bonds_accepted": 1}, {"atoms": "Si3–O4", "group": "O(Si)", "length_ang": 1.601, "bond_order": 0.77, "charge": -1.0, "hydrogen_bonds_accepted": 0}, {"atoms": "Si3–O6", "group": "O(Si)", "length_ang": 1.609, "bond_order": 0.75, "charge": -1.0, "hydrogen_bonds_accepted": 0}, {"atoms": "Si3–O14", "group": "O(P)", "length_ang": 1.641, "bond_order": 0.68, "charge": -0.97, "hydrogen_bonds_accepted": 0}]}], "barrier": {"at_25_C_kJ_per_mol": {"ωB97M-V": 71.8, "PBE0-D3(BJ)": 75.5, "r²SCAN-D4": 73.0, "LC-ωPBE-D3(BJ)": 71.1, "ωB97M-V in C-PCM": 76.2}, "range_over_the_methods_kJ_per_mol": 5.1, "that_range_as_percent_of_ωB97M-V's_barrier": 7, "by_ωB97M-V_it_runs": "from the separate reactants to saddle 2", "its_parts_by_ωB97M-V_kJ_per_mol": {"energy_in_a_vacuum": -53.0, "the_continuum": 59.2, "zero_point_energy": 1.1, "thermal_enthalpy": -3.2, "minus_T_times_entropy": 67.7}, "the_same_rise_by_the_structures'_B3LYP-D4_kJ_per_mol": 76.2, "the_same_rise_in_repeats_kJ_per_mol": {"ωB97M-V/def2-QZVPPD": 77.4, "ωB97M-V by Psi4": 72.1}}, "rates": [{"celsius": 25, "barrier_by_ωB97M-V_kJ_per_mol": 71.8, "log10_of_the_rate_per_second_with_1_mol_per_L_of_etchant": {"ωB97M-V": 0.2, "PBE0-D3(BJ)": -0.4, "r²SCAN-D4": 0.0, "LC-ωPBE-D3(BJ)": 0.3, "ωB97M-V in C-PCM": -0.6}, "log10_of_the_dilute_rate_constant_from_the_separate_reactants_by_ωB97M-V_L_per_mol_s": 0.2}, {"celsius": 80, "barrier_by_ωB97M-V_kJ_per_mol": 83.8, "log10_of_the_rate_per_second_with_1_mol_per_L_of_etchant": {"ωB97M-V": 0.5, "PBE0-D3(BJ)": -0.1, "r²SCAN-D4": 0.3, "LC-ωPBE-D3(BJ)": 0.6, "ωB97M-V in C-PCM": -0.2}}, {"celsius": 160, "barrier_by_ωB97M-V_kJ_per_mol": 101.0, "log10_of_the_rate_per_second_with_1_mol_per_L_of_etchant": {"ωB97M-V": 0.8, "PBE0-D3(BJ)": 0.3, "r²SCAN-D4": 0.6, "LC-ωPBE-D3(BJ)": 0.8, "ωB97M-V in C-PCM": 0.2}}], "another_path": {"mechanism": "associative: the centre takes a new group, and the bond breaks afterwards", "points": ["the reactants' complex", "saddle 1", "intermediate 1", {"point": "saddle 4", "what": "Between the two ends of its descents, H35 moves from O16 to O8.", "unstable_mode_per_cm": "418i", "that_mode_mostly_changes": ["O16–H35", "O8–H35"], "free_energy_at_25_C_kJ_per_mol": {"ωB97M-V": 74.0, "PBE0-D3(BJ)": 68.0, "r²SCAN-D4": 63.9, "LC-ωPBE-D3(BJ)": 68.7, "ωB97M-V in C-PCM": 71.6}, "energy_without_thermal_terms_by_ωB97M-V_kJ_per_mol": 0.5, "centre": "Si3", "centre's_charge": 1.87, "centre's_neighbours": [{"atoms": "Si3–O8", "group": "OH(Si), which leaves", "length_ang": 1.897, "bond_order": 0.41, "charge": -0.89, "hydrogen_bonds_accepted": 0}, {"atoms": "Si3–O2", "group": "O(C)", "length_ang": 1.749, "bond_order": 0.56, "charge": -0.71, "hydrogen_bonds_accepted": 1, "angle_from_the_leaving_atom": 174}, {"atoms": "Si3–O4", "group": "O(Si)", "length_ang": 1.642, "bond_order": 0.71, "charge": -1.01, "hydrogen_bonds_accepted": 0, "angle_from_the_leaving_atom": 90}, {"atoms": "Si3–O6", "group": "O(Si)", "length_ang": 1.655, "bond_order": 0.68, "charge": -1.0, "hydrogen_bonds_accepted": 0, "angle_from_the_leaving_atom": 86}, {"atoms": "Si3–O12", "group": "O(P)", "length_ang": 1.682, "bond_order": 0.62, "charge": -0.97, "hydrogen_bonds_accepted": 0, "angle_from_the_leaving_atom": 84}], "other_changing_bonds": [{"atoms": "O8–H35", "length_ang": 1.164, "bond_order": 0.46}, {"atoms": "O16–H35", "length_ang": 1.259, "bond_order": 0.37}]}, "intermediate 3", "saddle 3", "the products' complex"], "barrier_at_25_C_kJ_per_mol": {"ωB97M-V": 74.0, "PBE0-D3(BJ)": 75.5, "r²SCAN-D4": 73.0, "LC-ωPBE-D3(BJ)": 71.1, "ωB97M-V in C-PCM": 71.9}}, "a_third_path": {"mechanism": "associative: the centre takes a new group, and the bond breaks afterwards", "points": ["the reactants' complex", "saddle 1", "intermediate 1", {"point": "saddle 5", "what": "Between the two ends of its descents, Si3–O8 breaks and H31 moves from O12 to O8.", "unstable_mode_per_cm": "721i", "that_mode_mostly_changes": ["O8–H31", "O12–H31"], "free_energy_at_25_C_kJ_per_mol": {"ωB97M-V": 79.8, "PBE0-D3(BJ)": 70.6, "r²SCAN-D4": 65.6, "LC-ωPBE-D3(BJ)": 72.1, "ωB97M-V in C-PCM": 80.7}, "energy_without_thermal_terms_by_ωB97M-V_kJ_per_mol": 7.1, "centre": "Si3", "centre's_charge": 1.87, "centre's_neighbours": [{"atoms": "Si3–O8", "group": "OH(Si), which leaves", "length_ang": 1.913, "bond_order": 0.41, "charge": -0.91, "hydrogen_bonds_accepted": 0}, {"atoms": "Si3–O2", "group": "O(C)", "length_ang": 1.746, "bond_order": 0.55, "charge": -0.69, "hydrogen_bonds_accepted": 1, "angle_from_the_leaving_atom": 175}, {"atoms": "Si3–O4", "group": "O(Si)", "length_ang": 1.644, "bond_order": 0.71, "charge": -1.01, "hydrogen_bonds_accepted": 0, "angle_from_the_leaving_atom": 89}, {"atoms": "Si3–O6", "group": "O(Si)", "length_ang": 1.654, "bond_order": 0.68, "charge": -1.0, "hydrogen_bonds_accepted": 0, "angle_from_the_leaving_atom": 86}, {"atoms": "Si3–O14", "group": "O(P)", "length_ang": 1.68, "bond_order": 0.63, "charge": -0.97, "hydrogen_bonds_accepted": 0, "angle_from_the_leaving_atom": 88}], "other_changing_bonds": [{"atoms": "O8–H31", "length_ang": 1.206, "bond_order": 0.41}, {"atoms": "O12–H31", "length_ang": 1.206, "bond_order": 0.42}]}, "the products' complex"], "barrier_at_25_C_kJ_per_mol": {"ωB97M-V": 79.8, "PBE0-D3(BJ)": 70.6, "r²SCAN-D4": 65.6, "LC-ωPBE-D3(BJ)": 72.1, "ωB97M-V in C-PCM": 80.7}}, "net_reaction": {"about": "That bond's reaction with the neutral reagent, between separate molecules in the continuum with no explicit water, each at 1 mol/L but for water, which is pure. Against eight measured equilibria, ωB97M-V's net reactions are 28 kJ/mol (109%) too favourable for the four in which HF replaces a borate's OH, and 6 (47%) off on average for the rest.", "smiles": "CO[Si](O[SiH3])(O[SiH3])O[SiH3] + O=P(O)(O)O >> CO[Si](O[SiH3])(O[SiH3])OP(=O)(O)O + O[SiH3]", "free_energy_at_25_C_kJ_per_mol": {"ωB97M-V": 6.9, "PBE0-D3(BJ)": 7.8, "r²SCAN-D4": 8.7, "LC-ωPBE-D3(BJ)": 5.6, "CCSD(T)": 8.8, "ωB97M-V in C-PCM": 10.0}, "energy_without_thermal_terms_by_ωB97M-V_kJ_per_mol": 0.7}, "other_saddles_or_held_points": {"about": "These are the structures' own B3LYP-D4 energies, with no thermal terms, above the reactants' complex. None is on the paths above.", "list": [{"between": ["the products' complex", "an adduct"], "is_a_saddle": true, "energy_kJ_per_mol": 53.2, "changing_bonds_ang": ["O–H 1.42", "Si–O 1.94", "O–H 1.18", "O–H 1.23", "O–H 1.06"]}, {"between": ["the reactants' complex", "an adduct"], "is_a_saddle": true, "energy_kJ_per_mol": 61.5, "changing_bonds_ang": ["O–H 1.44", "Si–O 2.29", "O–H 1.05"]}]}, "starts_in_the_search": 10211, "series": ["Si(OSiH₃)₂R–OSiH₃, in which what changes is the group R on the centre", "Si(OSiH₃)₂(OCH₃)–OSiH₃ with each etchant"], "structures_ang": {"the separate cluster": ["C -2.039 -2.086 0.802", "O -0.681 -1.730 1.078", "Si 0.052 -0.384 0.533", "O -0.787 0.929 0.980", "Si -1.708 2.225 0.551", "O 1.518 -0.348 1.210", "Si 3.153 -0.297 0.998", "O 0.167 -0.427 -1.084", "Si 0.552 0.275 -2.524", "H -2.269 -3.006 1.355", "H -2.183 -2.268 -0.276", "H -2.727 -1.289 1.127", "H -3.085 2.027 1.058", "H -1.120 3.444 1.151", "H -1.728 2.349 -0.927", "H 3.459 -0.182 -0.449", "H 3.746 -1.539 1.543", "H 3.686 0.878 1.723", "H 1.116 1.626 -2.289", "H 1.551 -0.574 -3.213", "H -0.674 0.378 -3.347"], "the reactants' complex": ["C 1.055 2.250 1.837", "O 1.327 0.917 1.366", "Si 1.663 0.510 -0.185", "O 2.677 1.592 -0.824", "Si 2.952 2.946 -1.727", "O 2.347 -0.939 -0.173", "Si 2.387 -2.587 -0.205", "O 0.269 0.517 -1.038", "Si -0.288 0.193 -2.573", "O -0.406 -1.927 1.012", "P -0.705 -1.657 2.528", "O 0.635 -0.996 3.042", "O -1.854 -0.585 2.589", "O -1.037 -2.838 3.357", "O -1.999 1.124 0.681", "O -3.961 -0.103 -0.822", "O -2.305 -2.302 -0.673", "H 0.762 2.174 2.892", "H 0.234 2.703 1.263", "H 1.958 2.871 1.748", "H 3.698 2.560 -2.947", "H 3.754 3.892 -0.919", "H 1.659 3.565 -2.100", "H 3.687 -2.965 -0.810", "H 1.290 -3.118 -1.041", "H 2.317 -3.124 1.171", "H 0.438 1.053 -3.537", "H -1.732 0.504 -2.587", "H -0.052 -1.231 -2.893", "H -1.194 -2.074 0.380", "H 0.958 -0.251 2.456", "H -1.874 0.115 1.838", "H -2.739 0.770 0.136", "H -1.206 1.004 0.126", "H -4.073 0.236 -1.725", "H -4.858 -0.164 -0.456", "H -2.947 -1.553 -0.725", "H -2.837 -3.085 -0.463"], "saddle 1": ["C 2.488 -0.706 0.993", "O 1.245 -0.527 0.284", "Si 0.087 0.601 0.709", "O 0.622 0.970 2.254", "Si 0.124 0.677 3.789", "O -1.397 0.050 1.100", "Si -2.813 -0.422 0.393", "O 0.252 2.119 0.071", "Si 0.531 3.531 0.921", "O -1.039 -1.572 -3.200", "P -0.140 -0.480 -2.565", "O -0.657 0.138 -1.302", "O 0.013 0.550 -3.727", "O 1.272 -1.126 -2.272", "O -1.219 -3.732 -1.893", "O 0.085 -3.162 0.399", "O 0.639 2.788 -2.637", "H 3.039 0.242 1.052", "H 3.077 -1.438 0.425", "H 2.302 -1.091 2.005", "H 1.169 1.193 4.705", "H -1.157 1.368 4.078", "H -0.052 -0.779 4.023", "H -3.368 0.636 -0.482", "H -3.754 -0.640 1.519", "H -2.672 -1.692 -0.349", "H 1.901 3.556 1.479", "H 0.384 4.618 -0.074", "H -0.471 3.706 1.995", "H 0.842 -3.746 0.556", "H 0.454 2.545 -1.701", "H 0.268 1.483 -3.386", "H -1.133 -2.461 -2.666", "H -0.747 -3.556 -1.033", "H 0.470 -2.265 0.330", "H -2.141 -3.905 -1.648", "H 1.475 -0.977 -1.304", "H 0.022 3.508 -2.842"], "intermediate 1": ["C 1.055 -2.561 -0.151", "O 0.760 -1.184 0.140", "Si -0.612 -0.342 -0.388", "O -1.059 -1.503 -1.561", "Si -1.051 -1.534 -3.195", "O -0.451 0.873 -1.497", "Si -0.124 2.488 -1.503", "O -2.034 -0.550 0.473", "Si -3.311 -1.528 0.026", "O 1.632 2.352 2.161", "P 0.682 1.138 2.182", "O -0.224 1.388 3.413", "O 1.529 -0.169 2.393", "O -0.130 0.969 0.914", "O 3.650 2.203 0.689", "O -2.528 0.444 2.989", "O 3.088 0.112 -0.891", "H 1.260 -2.698 -1.221", "H 1.949 -2.828 0.428", "H 0.219 -3.208 0.147", "H 0.299 -1.243 -3.744", "H -1.449 -2.900 -3.620", "H -2.016 -0.566 -3.777", "H -1.114 3.248 -0.703", "H 1.242 2.778 -1.015", "H -0.224 2.921 -2.919", "H -4.340 -1.293 1.068", "H -2.946 -2.961 0.039", "H -3.874 -1.141 -1.286", "H -3.200 1.141 2.931", "H -1.192 1.018 3.311", "H 1.370 -0.761 1.593", "H 2.279 -0.305 -0.530", "H 3.482 1.430 0.079", "H -2.389 0.131 2.060", "H 4.439 1.968 1.202", "H 2.846 0.387 -1.789", "H 2.490 2.285 1.550"], "saddle 2": ["C 0.111 2.393 -1.304", "O 0.028 0.991 -1.519", "Si 0.219 -0.266 -0.462", "O -0.048 -1.367 -1.913", "Si 1.031 -2.397 -2.641", "O 1.719 -0.923 -0.238", "Si 2.853 -0.874 0.955", "O -1.057 -0.998 0.301", "Si -1.745 -2.477 0.454", "O 0.042 2.691 2.564", "P -0.591 1.382 1.964", "O -1.964 1.654 1.467", "O -0.695 0.324 3.159", "O 0.436 0.837 0.953", "O -2.185 -0.614 -2.759", "O 2.598 2.625 3.092", "O -3.200 0.891 -0.894", "H 1.052 2.672 -0.807", "H -0.731 2.759 -0.699", "H 0.072 2.882 -2.288", "H 2.238 -1.676 -3.108", "H 0.320 -2.966 -3.812", "H 1.420 -3.494 -1.727", "H 3.878 -1.888 0.612", "H 2.261 -1.201 2.274", "H 3.501 0.460 1.025", "H -2.513 -2.486 1.721", "H -2.670 -2.759 -0.671", "H -0.708 -3.537 0.501", "H 1.032 2.647 2.774", "H -3.507 1.740 -1.247", "H 0.161 -0.017 3.473", "H -1.153 -1.026 -2.414", "H -2.802 -1.358 -2.869", "H 2.795 2.035 3.839", "H 3.080 2.239 2.342", "H -2.701 1.117 -0.070", "H -2.573 -0.014 -2.028"], "intermediate 2": ["C 0.934 2.142 0.576", "O -0.185 1.627 -0.138", "Si -0.580 0.082 -0.533", "O -2.221 0.970 -1.109", "Si -2.441 2.649 -1.006", "O -0.456 -0.475 -2.072", "Si 0.597 -1.458 -2.880", "O -1.487 -0.836 0.509", "Si -2.978 -0.728 1.230", "O 1.384 -0.850 2.447", "P 1.459 -1.590 1.064", "O 2.797 -2.153 0.752", "O 0.379 -2.744 1.195", "O 0.948 -0.625 -0.034", "O 3.330 0.791 2.894", "O -3.702 -0.396 -2.694", "O 4.849 -0.338 0.946", "H 0.873 3.239 0.535", "H 1.880 1.815 0.123", "H 0.908 1.819 1.626", "H -1.458 3.387 -1.822", "H -3.791 2.843 -1.589", "H -2.455 3.084 0.402", "H 0.044 -1.638 -4.243", "H 1.938 -0.836 -2.971", "H 0.703 -2.778 -2.215", "H -4.052 -1.050 0.263", "H -3.186 0.629 1.785", "H -2.976 -1.727 2.322", "H -2.814 0.435 -1.750", "H 5.661 -0.780 1.236", "H -0.522 -2.383 1.044", "H 2.138 -0.188 2.646", "H 3.725 0.651 3.769", "H -4.280 -0.971 -2.166", "H -3.147 -1.006 -3.208", "H 3.999 0.449 2.244", "H 4.187 -1.062 0.824"], "intermediate 3": ["C 2.330 -0.377 1.151", "O 1.029 0.138 0.867", "Si -0.003 -0.165 -0.385", "O 0.489 0.073 -1.937", "Si 0.377 1.294 -3.047", "O -1.369 -0.995 -0.043", "Si -2.411 -2.142 -0.587", "O 0.879 -1.930 -0.669", "Si 1.675 -2.398 -2.083", "O -1.906 3.562 0.128", "P -2.128 2.000 0.119", "O -3.258 1.640 -0.765", "O -2.428 1.556 1.612", "O -0.738 1.414 -0.250", "O -0.060 1.660 2.831", "O 0.732 -3.616 1.276", "O -0.014 4.221 1.816", "H 2.785 0.281 1.904", "H 2.960 -0.375 0.250", "H 2.274 -1.398 1.552", "H 1.046 0.801 -4.272", "H 1.067 2.510 -2.558", "H -1.040 1.605 -3.344", "H -2.004 -3.479 -0.089", "H -2.421 -2.157 -2.070", "H -3.761 -1.818 -0.075", "H 2.172 -3.762 -1.788", "H 2.812 -1.499 -2.357", "H 0.731 -2.447 -3.216", "H 0.141 1.332 3.721", "H 0.823 -2.596 0.101", "H 0.786 -3.157 2.130", "H -1.161 3.872 0.742", "H 0.419 1.074 2.192", "H 0.837 4.391 1.382", "H -0.136 -4.051 1.280", "H 0.097 3.354 2.274", "H -1.622 1.582 2.206"], "saddle 3": ["C 2.301 -0.300 1.006", "O 0.940 0.112 0.860", "Si -0.105 -0.065 -0.392", "O 0.449 0.142 -1.916", "Si 0.401 1.332 -3.064", "O -1.453 -0.934 -0.124", "Si -2.293 -2.258 -0.625", "O 0.812 -1.992 -0.727", "Si 1.602 -2.426 -2.138", "O -1.913 3.659 0.232", "P -2.185 2.108 0.190", "O -3.333 1.795 -0.684", "O -2.463 1.628 1.674", "O -0.813 1.493 -0.221", "O -0.084 1.643 2.871", "O 0.788 -3.539 1.374", "O 0.082 4.196 1.834", "H 2.763 0.354 1.758", "H 2.847 -0.197 0.058", "H 2.358 -1.342 1.349", "H 1.097 0.794 -4.253", "H 1.100 2.545 -2.578", "H -1.001 1.663 -3.406", "H -3.728 -1.985 -0.384", "H -1.884 -3.454 0.149", "H -2.063 -2.498 -2.069", "H 2.076 -3.816 -1.926", "H 2.762 -1.544 -2.384", "H 0.666 -2.391 -3.280", "H 0.103 1.304 3.759", "H 0.837 -2.619 0.061", "H 0.125 -4.242 1.284", "H -1.147 3.933 0.840", "H 0.377 1.045 2.232", "H -0.117 4.879 2.492", "H 1.623 -4.001 1.552", "H 0.120 3.348 2.337", "H -1.649 1.629 2.259"], "the products' complex": ["C -1.610 -1.897 -2.151", "O -0.889 -0.776 -1.615", "Si -0.797 -0.389 -0.033", "O -2.260 -0.341 0.617", "Si -3.449 0.430 1.464", "O 0.140 -1.414 0.779", "Si 1.410 -2.470 0.778", "O -0.943 0.601 3.381", "Si -0.478 -0.845 4.018", "O 1.152 3.230 -0.148", "P 1.053 1.910 0.668", "O 0.788 2.170 2.105", "O 2.349 1.062 0.494", "O -0.116 1.105 -0.034", "O 0.840 0.495 -3.289", "O 1.068 3.126 -2.684", "O 3.076 0.212 -1.789", "H -2.671 -1.841 -1.864", "H -1.524 -1.856 -3.244", "H -1.179 -2.842 -1.788", "H -3.083 1.844 1.697", "H -3.698 -0.280 2.735", "H -4.674 0.374 0.629", "H 2.542 -1.877 1.519", "H 1.810 -2.752 -0.621", "H 0.966 -3.716 1.441", "H 0.948 -1.131 3.725", "H -0.663 -0.820 5.493", "H -1.328 -1.928 3.469", "H 0.929 2.186 -2.968", "H -0.276 1.193 2.945", "H 1.118 3.170 -1.182", "H 0.763 0.178 -4.201", "H 0.154 0.018 -2.763", "H 3.312 -0.726 -1.721", "H 0.297 3.614 -3.011", "H 2.301 0.247 -2.407", "H 2.623 0.733 -0.447"], "saddle 4": ["C 2.256 1.306 2.412", "O 1.612 1.277 1.144", "Si 0.763 -0.109 0.498", "O 0.209 -0.629 1.953", "Si -0.694 -1.859 2.575", "O 2.118 -0.801 -0.154", "Si 3.627 -0.291 -0.585", "O -0.185 -1.506 -0.366", "Si 0.543 -2.820 -1.110", "O -1.926 2.673 0.137", "P -0.635 2.401 -0.548", "O -0.210 0.899 -0.433", "O 0.573 3.243 -0.015", "O -0.672 2.703 -2.090", "O -3.534 0.569 0.724", "O -2.431 -0.988 -1.111", "O -2.243 0.869 -3.191", "H 1.522 1.442 3.222", "H 2.815 0.376 2.598", "H 2.964 2.147 2.424", "H -0.129 -3.179 2.207", "H -2.097 -1.774 2.106", "H -0.662 -1.709 4.049", "H 3.541 0.921 -1.435", "H 4.458 -0.003 0.606", "H 4.242 -1.394 -1.357", "H 1.291 -2.428 -2.324", "H -0.585 -3.696 -1.510", "H 1.412 -3.546 -0.163", "H -2.363 -0.374 -1.881", "H -3.343 0.259 1.622", "H 1.157 2.596 0.543", "H -1.295 2.090 -2.586", "H -2.960 1.365 0.592", "H -1.265 -1.247 -0.713", "H -1.865 0.488 -4.001", "H -3.129 1.178 -3.448", "H -2.881 -0.451 -0.390"], "saddle 5": ["C -2.238 -1.821 -0.896", "O -1.017 -1.098 -0.790", "Si -0.630 -0.064 0.562", "O -2.140 0.576 0.673", "Si -2.871 1.831 1.453", "O -0.190 -1.304 1.564", "Si 0.436 -2.820 1.393", "O -0.074 1.097 1.978", "Si 0.222 0.608 3.548", "O 1.473 2.607 -1.741", "P 1.534 1.875 -0.452", "O 1.302 2.682 0.832", "O 2.976 1.173 -0.376", "O 0.517 0.679 -0.414", "O 0.190 1.368 -3.776", "O 0.357 -1.036 -2.869", "O 2.832 -1.182 -2.070", "H -2.528 -2.259 0.071", "H -3.053 -1.165 -1.243", "H -2.099 -2.636 -1.622", "H -2.209 3.117 1.128", "H -2.876 1.631 2.921", "H -4.272 1.868 0.969", "H 1.571 -2.803 0.440", "H -0.592 -3.775 0.919", "H 0.916 -3.241 2.730", "H -0.938 -0.132 4.085", "H 1.455 -0.203 3.652", "H 0.411 1.858 4.325", "H -0.724 1.690 -3.814", "H 0.600 1.989 1.527", "H 0.253 -0.094 -3.262", "H 0.627 1.888 -3.051", "H -0.226 -1.060 -1.988", "H 3.474 -1.141 -2.796", "H 1.329 -1.114 -2.582", "H 3.008 -0.388 -1.525", "H 3.194 0.798 0.496"]}, "run_times": ["search by a learned potential (OrbMol-v2) plus a model of solvation (38 atoms): 1,323 s on 32 vCPUs (Intel Xeon).", "convergence of saddles, with the descents to their ends, by B3LYP-D4 in C-PCM water, in PySCF, 8 runs (38 atoms): 828 to 13,565 s each on 16 vCPUs (AMD EPYC, Intel Xeon).", "relaxation of the lowest candidates by B3LYP-D4 in C-PCM water, in PySCF, 5 runs (38 atoms): 801 to 1,739 s each on 16 vCPUs (AMD EPYC, Intel Xeon).", "vibrations by B3LYP-D4 in C-PCM water, in PySCF, 22 runs (38 atoms): 844 to 1,695 s each on 32 vCPUs (AMD EPYC, Intel Xeon).", "def2-TZVPD single points in PySCF, in four functionals in SMD water, and in ωB97M-V also in C-PCM and a vacuum, 13 runs (38 atoms): 724 to 1,167 s each on 16 vCPUs (AMD EPYC, Intel Xeon).", "search by a learned potential (OrbMol-v2) plus a model of solvation, 3 runs (17 to 23 atoms): 232 to 428 s each on 16 vCPUs (AMD EPYC, Intel Xeon).", "relaxation of the lowest candidates by B3LYP-D4 in C-PCM water, in PySCF, 2 runs (21 to 23 atoms): 227 to 531 s each on 8 vCPUs (AMD EPYC, Intel Xeon).", "vibrations by B3LYP-D4 in C-PCM water, in PySCF, 3 runs (17 to 23 atoms): 212 to 832 s each on 16 vCPUs (AMD EPYC).", "relaxation of the lowest candidates by B3LYP-D4 in C-PCM water, in PySCF, 3 runs (6 to 17 atoms): 17 to 276 s each on 4 vCPUs (AMD EPYC).", "search by a learned potential (OrbMol-v2) plus a model of solvation, 2 runs (6 to 8 atoms): 18 to 161 s each on 4 vCPUs (AMD EPYC).", "vibrations by B3LYP-D4 in C-PCM water, in PySCF, 2 runs (6 to 8 atoms): 21 to 79 s each on 4 vCPUs (AMD EPYC).", "ωB97M-V/def2-QZVPPD single point in SMD water, in PySCF, 10 runs (38 atoms): 471 to 602 s each on 32 vCPUs (AMD EPYC, Intel Xeon).", "def2-TZVPD single points in PySCF, in four functionals in SMD water, and in ωB97M-V also in C-PCM and a vacuum, 5 runs (6 to 23 atoms): 39 to 1,141 s each on 4 vCPUs (AMD EPYC).", "ωB97M-V/def2-QZVPPD single point in SMD water, in PySCF, 2 runs (17 to 21 atoms): 112 to 259 s each on 8 vCPUs (AMD EPYC, Intel Xeon)."]}